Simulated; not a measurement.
{"formula": "HfFe6Ge6", "space_group": "P6/mmm", "property": "Bader charges", "method": {"name": "r²SCAN, with Bader's analysis of the density", "program": "our DFT code", "known_error": "In our tests on over 100 crystals, our DFT code's and VASP's mean charges of an element differed by 0.01 e in the median, and by about 0.3 e at most, in perchlorates, where our DFT code's match a calculation with all the electrons."}, "notes": ["Sites are numbered by element in the order of the structure's list, and are given only where an element's atoms differ by 0.05 e or more.", "A Bader charge is not an oxidation state: in a salt it's usually smaller, and in an alloy it also counts how the atoms share the space.", "Our own script averages the atoms' charges, and gives any maximum of the density on a bond between two like atoms of a non-metal or metalloid to those atoms.", "Electrons between the atoms, as in an electride, count as an atom's unless the density has a maximum there.", "The values leave out spin–orbit coupling.", "The remaining notes are on the crystal's structure and ground state.", "r²SCAN can give a metal moments that are too large, or that the real one lacks, and can choose the wrong order."], "structure": {"cell": {"a": 5.058, "c": 8.106}, "sites": [["Hf", "1a", 0, 0, 0], ["Fe", "6i", 0.5, 0, 0.2499], ["Ge", "2c", "1/3", "2/3", 0], ["Ge", "2d", "1/3", "2/3", 0.5], ["Ge", "2e", 0, 0, 0.3379]], "relaxed_in": "r²SCAN", "starting_structure": "a measured one from the Crystallography Open Database"}, "values": {"mean_charges_e": {"Hf": 1.55, "Fe": 0.15, "Ge": -0.41}, "charges_of_unlike_sites_e": {"Ge1": -0.71, "Ge2": -0.14, "Ge3": -0.38}, "mean_basin_volumes_Å3": {"Hf": 14.0, "Fe": 11.3, "Ge": 16.3}}, "ground_state": {"method": "r²SCAN", "program": "our DFT code", "energy_above_hull_meV_per_atom": 0, "magnetic_order": "antiferromagnetic"}, "run_times": {"this_property": ["Our DFT code, r²SCAN single point with Bader charges (13 atoms, 600 k-points, spin-polarised): 51 s on 16 vCPUs (AMD EPYC)."]}}